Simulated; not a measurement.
{"formula": "SrCu2O2", "space_group": "I4_1/amd", "property": "the band gap in LAK, TASK, mTASK or HLE17, semilocal stand-ins for a hybrid", "method": {"name": "a meta-GGA made for gaps, starting from the crystal as relaxed in r²SCAN", "program": "VASP 6.6.1", "settings": {"functional": "mTASK"}, "run_in": "mTASK", "in_general": "Each meta-GGA is self-consistent on the ground state's structure and magnetic order, without spin–orbit coupling. Against measured gaps, our mean signed errors for s–p semiconductors and for insulators over 4.5 eV were: TASK +0.1 and −0.5 eV, mTASK +0.4 and +0.5, LAK −0.2 and −2.4, HLE17 −0.3 and −1.7, and r²SCAN −0.6 and −2.5. All were low for oxides with empty d shells, and TASK averaged −0.7 in oxides and fluorides. VASP gives the levels, and our own scripts find the band edges. Any check in GPAW calls Libxc through a wrapper of our own for LAK and HLE17, and makes some of its PAW files afresh."}, "values": {"band_gap_in_mTASK_in_eV": 2.36, "excess_of_the_least_direct_gap_over_the_band_gap_in_mTASK_in_eV": 0}, "structure": {"origin_choice": 2, "cell": {"a": 5.459, "c": 9.795}, "sites": [["Sr", "4a", 0, 0.75, 0.125], ["Cu", "8d", 0, 0, 0.5], ["O", "8e", 0, 0.25, 0.1251]], "relaxed_in": "r²SCAN", "starting_structure": "a calculated one from the Materials Project"}, "notes_on_the_results": {"notes": ["Band gap in mTASK, by VASP, on the structure that r²SCAN gave: 2.36 eV, direct, at Γ.", "Band gap in r²SCAN itself, by our DFT code in the ground state: 2.12 eV, direct, at Γ."]}, "run_times": {"this_calculation": ["VASP, mTASK ground state and band-edge search (10 atoms, 75 k-points): 2.8 min on 16 vCPUs (Intel Xeon)."]}}